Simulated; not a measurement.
{"formula": "Nb2PdSe6", "space_group": "C2/m", "property": "relaxed structure and formation energy", "method": {"name": "r²SCAN+rVV10", "program": "dft", "known_error": "On layered crystals in our tests, it missed measured formation enthalpies by 0.08 eV per atom and volumes by 1.9% on average. Its competing phases and elements may have used any of our builds. Put on one zero, their energies agreed within 0.13 meV per atom in nine of ten, but about one magnetic run in fifty ended in another state."}, "notes": ["A learned potential took the relaxation's first steps, and DFT finished it. No distortion of lower symmetry was looked for, except any that an order of spins or orbitals brings, so the crystal may be unstable against one.", "The hull is built from a list of measured and predicted phases of these elements, in the same method. Most of those were relaxed by a learned potential and then loosely by DFT, which in a few left the potential's cell as it was.", "In our tests the cohesive energies of 22 transition metals missed by 0.4 eV per atom on average, and a compound carries its elements' errors in proportion.", "The states at the Fermi level are averaged over about 0.1 eV.", "A label such as Se1 counts that element's sites, in the structure's order.", "The formation energy is relative to fcc Pd (ferromagnetic in r²SCAN+rVV10, unlike the real metal; the moments lower that metal by about 10 meV per Pd atom), bcc Nb and trigonal Se.", "Our list of phases has no other structure of this formula, so none was compared."], "values": {"formation_energy_eV_per_atom": -0.812, "energy_above_hull_meV_per_atom": 0, "cohesive_energy_eV_per_atom": 4.61, "band_gap_eV": 0.0, "states_at_fermi_level_per_eV_per_atom": 0.17, "unenhanced_sommerfeld_coefficient_mJ_per_K2_per_mol_of_atoms": 0.39, "density_g_per_cm3": 6.36, "volume_Å3_per_atom": 22.21, "magnetic_order": "none", "dimensions_of_bonding": 2, "is_polar": false, "nearest_neighbours_Å": {"Pd–Se": 2.45, "Nb–Se": 2.6}, "neighbours": {"Pd": "4 Se (2 at 2.45 and 2 at 2.46 Å) and 4 Nb at 3.32 Å [PdSe₄ square, angles 86 to 94°]", "Nb": "7 Se at 2.60 to 2.74 Å and 2 Pd at 3.32 Å", "Se1": "1 Pd at 2.46 Å and 2 Nb at 2.62 Å", "Se2": "1 Pd at 2.45 Å, 2 Nb at 2.60 Å and 1 Se at 3.14 Å", "Se3": "3 Nb (2 at 2.64 and 1 at 2.74 Å) and 3 Se (1 at 3.14 and 2 at 3.22 Å)"}, "shortest_distances_of_other_pairs_Å": {"Pd–Pd": 3.39, "Nb–Nb": 3.39}, "lowest_mixture_of_other_formulas": [{"formula": "PdNb8Se20", "space_group": "C2/m", "share_of_atoms": 0.46, "formation_energy_eV_per_atom": -0.893, "structure_is_by_analogy": true}, {"formula": "Nb2Pd3Se8", "space_group": "Pbam", "share_of_atoms": 0.413, "formation_energy_eV_per_atom": -0.716, "structure_is_from": "the Materials Project"}, {"formula": "NbSe3", "space_group": "P2_1/m", "share_of_atoms": 0.127, "formation_energy_eV_per_atom": -0.801, "structure_is_from": "the Materials Project"}], "energy_above_that_mixture_meV_per_atom": -4}, "structure": {"cell": {"a": 12.599, "b": 3.386, "c": 10.472, "beta": 116.52}, "sites": [["Pd", "2a", 0, 0, 0], ["Nb", "4i", 0.3207, 0, 0.7111], ["Se", "4i", 0.0064, 0, 0.2382], ["Se", "4i", 0.2173, 0, 0.1249], ["Se", "4i", 0.3401, 0, 0.4604]], "relaxed_in": "r²SCAN+rVV10", "before_relaxation": {"source": "a calculated one, made by putting other elements into a structure from the Materials Project or the Crystallography Open Database and relaxing it with the learned potential PET-OMat", "space_group": "C2/m", "cell": {"a": 14.372, "b": 3.41, "c": 10.998, "beta": 121.25}, "sites": [["Pd", "2a", 0, 0, 0], ["Nb", "4i", 0.3252, 0, 0.712], ["Se", "4i", 0.0183, 0, 0.2356], ["Se", "4i", 0.201, 0, 0.1263], ["Se", "4i", 0.3283, 0, 0.4625]]}}, "notes_on_the_results": {"notes": ["Through its 4 Se, Pd shares edges with 4 Nb. Through its 7 Se, Nb shares faces with 2 Nb, and edges with 2 Pd and 2 Nb.", "The strongest bonds, judged by their lengths, form layers, and the shortest contact between those is Se–Se at 3.51 Å.", "No lower state came from starting with parallel spins.", "It has no gap, as the valence and conduction bands overlap, by at least 0.40 eV."]}, "run_times": {"relaxation_and_ground_state": ["r²SCAN+rVV10 single point, 2 runs (9 atoms, spin-polarised): 14 s (54 k-points) and 21 s (225 k-points, light settings) on 4 vCPUs.", "r²SCAN+rVV10 single point, 2 runs (9 atoms, 225 k-points, light settings): 8 s and 12 s (spin-polarised) on 16 vCPUs (AMD EPYC).", "r²SCAN+rVV10 relaxation, 2 runs (9 atoms): 11 s (225 k-points, 8 steps) and 13 s (432 k-points, 4 steps) on 16 vCPUs (AMD EPYC).", "r²SCAN+rVV10 single point with band energies, 2 runs (9 atoms, 225 k-points): 14 s (bands at 75 k-points) and 26 s (bands at 314 k-points) on 4 vCPUs (AMD EPYC 9R45).", "r²SCAN+rVV10 single point with band energies, 2 runs (9 atoms, 225 k-points): 7 s (bands at 15 k-points) and 38 s (bands at 1,006 k-points) on 16 vCPUs (AMD EPYC).", "Together these used 29 vCPU-minutes."]}}